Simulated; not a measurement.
{"material": "amorphous C₄₀Si₃₈N₂₂ at 2.234 g/cm³", "nominal_atomic_percent": {"C": 40.0, "N": 22.0, "Si": 38.0}, "how_its_cells_were_made": "Learned potentials (NEPs) cooled 6 melts of about 100 atoms (starting temperature 3500 to 3900 K) at 7.7 to 34 K/ps, at the stated density. Of several coolings of each, the amorphous one of lowest energy was annealed by the learned potential PET-MAD. The amorphous ones were 6 from NEP89. VASP, in r²SCAN+rVV10 without spin, then relaxed each glass's atoms at 0 K. Springs hindered gas molecules from forming while it was hot. The density is an input. So fast a quench leaves far more dangling bonds than a real film has, and the composition may really crystallise or unmix.", "cells": 6, "density": {"method": "It's an input.", "g_per_cm3": 2.23}, "pressure": {"method": "The static pressure at that density, in r²SCAN+rVV10 by our DFT code.", "known_error": "It was within 1.5 GPa of VASP's in 19 films. It depends on the quench, and isn't a prediction of a deposited film's stress.", "gpa": -5.0}, "thermal_conductivity": {"method": "Calculated by the harmonic theory of Allen and Feldman, in r²SCAN+rVV10 without spin, by our plane-wave PAW DFT code. That relaxed each cell's atoms again at its volume, to 0.003 eV/Å, and found its force constants by perturbation theory, at 500 eV and the k-point (¼, ¼, ¼). They were interpolated to 4×4×4 wavevectors, with the long-ranged forces of the Born charges. Those forces are left out in cells 2, 3, 4, 5 and 6, where the filled and empty levels at that k-point, which may be a defect's, lie within 0.5 eV, and the levels there are smeared by 0.05 eV. A mode's diffusivity sums its couplings to the others by the heat flux, and we gave that sum's delta function a Gaussian's standard deviation of 1.7 meV, which is four spacings of the lower half of the modes. The modes have Bose–Einstein statistics, and the structure is frozen at every temperature. Anharmonicity, the long free paths of sound waves, any electrons' heat and a film's interfaces are left out.", "known_error": "It failed its check, and can read far too low. For 17 films of silicon nitride, silicon and carbon at room temperature, it gave a median 0.7 of the measured value, and 0.4 to 1.0 for eight in ten. It told them apart no better than one constant does. Hydrogenated silicon came out at a third of the measured value, and a bulk diamond-like carbon at under a tenth. Three carbon films read 0.8 to 1.5 at room temperature, and 0.4 to 0.9 at 100 K.", "numerical_tests": "In tests on ten networks' cells, more k-points moved the value at 300 K by 1% or less, and the Born charges' forces by up to 3%. Twice the atoms raised silicon's by 11%. VASP's force constants, with our own sum, agreed within about 1% in one cell.", "cautions": ["Some of these results are doubtful; see the notes after them."], "at_300_k_w_per_m_k": 1.0, "its_standard_error_over_the_cells": 0.01, "by_cell_at_300_k_w_per_m_k": {"1": 1.01, "2": 0.979, "3": 1.03, "4": 1.02, "5": 0.961, "6": 1.01}, "thermal_diffusivity_at_300_k_mm2_per_s": 0.576, "by_temperature_w_per_m_k": {"100 K": 0.415, "150 K": 0.646, "200 K": 0.81, "250 K": 0.923, "300 K": 1.0, "400 K": 1.1, "500 K": 1.15, "600 K": 1.18}, "notes_on_the_results": {"cautions": ["In every cell, halving or doubling the Gaussian changes the value at 100 K by 11 to 21%."]}}, "minimum_thermal_conductivity": {"method": "Cahill and Pohl's formula, for comparison, with the speeds of sound from Voigt's averages of VASP's r²SCAN+rVV10 elastic constants. For those a learned potential proposed how the ions follow a strain.", "known_error": "For 17 films, the value at 300 K was a median 0.75 of the measured one, and 0.55 to 1.5 for eight in ten. It told them apart no better than one constant does.", "longitudinal_and_transverse_speeds_km_per_s": [9.12, 5.33], "at_300_k_w_per_m_k": 1.4, "at_high_temperature_w_per_m_k": 1.9}, "thermodynamics": {"method": "Our harmonic sums over the same r²SCAN+rVV10 modes of our DFT code, at constant volume.", "known_error": "They weren't checked against measurements. They leave out anharmonicity, expansion, the glass transition and the configurational entropy.", "heat_capacity_j_per_g_k": {"100 K": 0.195, "150 K": 0.37, "200 K": 0.53, "250 K": 0.666, "300 K": 0.778, "400 K": 0.941, "500 K": 1.05, "600 K": 1.12}, "vibrational_entropy_at_300_k_j_per_k_and_mole_of_atoms": 11.1, "zero_point_energy_mev_per_atom": 108.0}, "vibrations": {"method": "Our sums over the same harmonic r²SCAN+rVV10 modes and Allen–Feldman diffusivities of our DFT code, with the cells pooled. A participation ratio is 1 where all atoms share a mode's energy equally.", "known_error": "They weren't checked against measurements. In four cells of various glasses, VASP's wavenumbers agreed within about 5 cm⁻¹ (root mean square). So small a cell describes the lowest band poorly, and overstates a localised mode's participation ratio.", "columns": ["per cent of the modes", "their mean diffusivity in mm²/s", "per cent of the conductivity at 300 K", "their mean participation ratio at Γ", "per cent of the infrared intensity at Γ, by the Born charges of cell 1"], "by_wavenumber_per_cm": {"0 to 200": [8.9, 1.231, 31.9, 0.42, 0.6], "200 to 400": [26.6, 0.684, 45.9, 0.47, 4.8], "400 to 600": [23.2, 0.394, 17.9, 0.41, 13.1], "600 to 800": [18.5, 0.142, 3.5, 0.23, 27.9], "800 to 1000": [12.9, 0.08, 0.9, 0.11, 30.0], "1000 to 1200": [4.6, 0.024, 0.1, 0.05, 5.5], "1200 to 1400": [2.5, 0.009, 0.0, 0.03, 4.3], "1400 to 1600": [1.2, 0.001, 0.0, 0.02, 1.2], "1600 to 1800": [0.4, 0.003, 0.0, 0.02, 4.2], "1800 to 2000": [0.9, 0.008, 0.0, 0.02, 6.6], "2000 to 2200": [0.4, 0.0, 0.0, 0.02, 2.0]}}, "notes_on_the_results": {"remarks": ["The cells that count have small voids, as 2% of their volume lies over 2.5 Å from any atom."]}, "run_times": ["r²SCAN+rVV10 relaxation, perturbation theory with a field and Allen–Feldman sums in our DFT code (100 atoms): 675 s on 16 vCPUs (AMD EPYC).", "r²SCAN+rVV10 relaxation, perturbation theory and Allen–Feldman sums in our DFT code, 5 runs (100 atoms): 476 to 598 s each on 16 vCPUs (AMD EPYC)."]}